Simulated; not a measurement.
{"fragment": "Zn(C2H5)2", "formula": "ZnC4H10", "face": "Mo(110)", "about": "Part of a network of reactions for the thermal atomic layer deposition of Mo on itself. The slab was cut from the crystal at rev-vdW-DF2's lattice (a = 3.149 Å), and is 6.7 Å thick, with its lowest 50% of atoms held. In rev-vdW-DF2's tests of this slab with Cl, CO and an adatom, a finer k-mesh than the energies' moved an energy of adsorption by up to 0.03 eV (1.5%), a wider cell (where the site was the same) by 0.02 eV (0.8%), and more held layers by 0.02 eV (0.9%), where the percentages are of those energies' mean size. ", "method": "Plane-wave PAW DFT. rev-vdW-DF2 made the structures and vibrations, from starts that learned potentials proposed, and r²SCAN+rVV10, optB88-vdW and RPBE are single points on those structures. optB88-vdW is close kin to rev-vdW-DF2, so their agreement shows little, and RPBE has no dispersion, so it binds large fragments too weakly. A star marks what is adsorbed. Each fragment is alone in its cell on a clean face, where a film that grows is crowded and rough. Energies are electronic, with no zero-point energy unless they say so. The slab is Mo64, with its lowest 32 atoms held, in a cell of 1.12 nm² by 25 Å, with a dipole correction. Its k-mesh is 2×2 shifted for structures and 3×3 for energies, which are extrapolated from a Gaussian smearing of 0.2 eV. Each energy had a search for lower electronic states. rev-vdW-DF2's also tested for a magnet, and the other methods have spin only where it found one. Free molecules and solids were relaxed in rev-vdW-DF2 too, in cells and meshes of their own, and each method has one cutoff for them and the slab. Atoms count as bonded within 1.22 times the sum of their covalent radii plus 0.1 Å, and hollows of different stacking aren't told apart. Wavenumbers are with the slab held still, so by the reduced mass the stretch of a bond to one of its atoms is too low, by up to about half where that atom is much the lighter.", "search": "The learned potential PET-MAD relaxed 112 starts, which were made by bringing the free molecule down onto the face, and as that could put its centre on the slab, 72 more that were docked. It then tried 96 changes to the lowest. Another learned potential relaxed 144 more starts. DFT relaxed 5 of the proposed structures.", "known_errors": ["Against 9 binding energies of H, O and small molecules on Ru, Rh and Ir, derived from measurements, the mean absolute error was 0.33 eV (29% of the mean size) in rev-vdW-DF2, 0.49 (43%) in r²SCAN+rVV10, 0.33 (29%) in optB88-vdW and 0.29 (25%) in RPBE. In rev-vdW-DF2, all of them were too strong. RPBE's error is mostly that of NH₃ and two alkanes, which it binds too weakly or not at all. In rev-vdW-DF2, 7 differences between them of over 0.2 eV (0.61 on average) were 25% off, and 100% had the right sign. So rev-vdW-DF2 missed our pass mark (0.2 eV and 25%, with differences under 50% off and 85% right in sign). Trends between faces are barely tested. No measured case had a halogen, a precursor or a large ligand, or was on Mo or a compound.", "In all 26 whole reactions that were checked against tabulated enthalpies (of metal halides, carbonyls and RuO₄), all four methods put the way from the gaseous precursor to the film too far uphill, by a mean 1.6 to 1.9 eV a molecule (47% to 57% of the mean size). Their spread doesn't show this error, and how it's shared among the steps is unknown.", "A random 75 early fragments were searched again, about three times as hard and from another seed. In rev-vdW-DF2 that found a state over 0.1 eV lower (3% of a mean formation energy) in 6 of them, by at most 0.8 eV. The larger ones among them had had about 50 to 65 starts on PET-MAD, where later ones have 112."], "first_starts_that_became_something_else_on_PET-MAD": {"Zn(C2H5)* + C2H5*": 19}, "adsorption_energy_eV": {"reaction": "Zn(C2H5)2(g) → Zn(C2H5)2*", "rev-vdW-DF2": -1.69, "r²SCAN+rVV10": -2.01, "optB88-vdW": -1.71, "RPBE": -0.44, "range": "1.57 eV, 107% of their mean size (0.32 eV without RPBE)", "signs": "agree"}, "formation_energy_eV": {"reaction": "Zn(solid) + 4 CH4(g) → Zn(C2H5)2* + 3 H2(g)", "rev-vdW-DF2": 2.06, "r²SCAN+rVV10": 2.21, "optB88-vdW": 2.0, "RPBE": 3.33, "range": "1.33 eV, 55% of their mean size (0.21 eV without RPBE)", "signs": "agree"}, "desorption": {"about": "Whole, by detailed balance with an ideal gas, assuming that every collision sticks with no barrier, on 15 sites a nm². It may react sooner. The adsorbate's atoms vibrate harmonically on a rigid slab, with imaginary modes and those under 50 cm⁻¹ raised to that, which understates the entropy of what is loosely bound.", "°C": [200, 300, 400], "rev-vdW-DF2_zero_point_change_on_adsorbing_eV": -0.05, "free_energy_of_adsorption_at_10_Pa_eV": {"rev-vdW-DF2": [-0.46, -0.2, 0.05], "r²SCAN+rVV10": [-0.79, -0.53, -0.28], "optB88-vdW": [-0.48, -0.22, 0.03], "RPBE": [0.79, 1.04, 1.29]}, "log10_rate_constant_per_s": {"rev-vdW-DF2": [-1.0, 2.0, 4.2], "r²SCAN+rVV10": [-4.5, -0.8, 1.7], "optB88-vdW": [-1.2, 1.9, 4.0], "RPBE": [12.2, 13.0, 13.5], "range": [16.7, 13.8, 11.8], "range_without_RPBE": [3.5, 2.8, 2.5]}}, "in_rev-vdW-DF2": {"bonded": "Zn to 4 Mo; C to 1 Mo; H to 1 Mo", "bonds_to_the_slab_Å": {"Zn1–Mo(s)": [2.62, 2.65, 3.0, 3.19], "C9–Mo(s)": [2.32], "H13–Mo(s)": [2.13]}, "own_bonds_Å": {"Zn1–C2": 1.99, "C2–C5": 1.53, "Zn1–C9": 2.41, "C9–C12": 1.53}, "bader_charge_e": -0.42, "bader_charges_e": {"Zn1": 0.32, "C2": -0.26, "C5": 0.04, "C9": -0.35, "C12": -0.01}, "work_function_eV": {"clean": 4.84, "with_it": 4.45}, "d_band_centre_of_the_bonded_atoms_when_clean_eV": -0.21, "largest_move_of_a_slab_atom_Å": 0.17, "wavenumbers_cm-1": "34 41 50 57 71 102 114 136 167 201 219 238 327 373 480 498 611 831 886 924 926 970 984 1115 1140 1176 1202 1313 1356 1360 1379 1403 1441 1444 1483 2584 2761 2853 2906 2910 2933 2957 2972 2985 2995", "poses_and_their_eV_above_it_on_the_structures_mesh": [["Zn to 4 Mo; C to 1 Mo; H to 1 Mo", 0.0], ["Zn to 4 Mo; C to 1 Mo (×2)", 0.03]], "structure_Å": "Zn1 0.00 0.00 2.16; C2 0.88 0.71 3.80; H3 0.07 0.87 4.54; H4 1.30 1.69 3.56; C5 1.95 -0.24 4.34; H6 1.54 -1.23 4.61; H7 2.75 -0.41 3.60; H8 2.43 0.16 5.25; C9 -1.06 -2.15 2.39; H10 -2.14 -2.42 2.41; H11 -1.01 -1.43 3.25; C12 -0.22 -3.36 2.78; H13 -0.40 -4.26 2.12; H14 -0.49 -3.78 3.77; H15 0.86 -3.14 2.79; Mo(s) -0.92 -1.50 0.17; Mo(s) -1.80 1.07 0.02; Mo(s) 1.82 -1.46 -0.01; Mo(s) 0.94 1.13 -0.01; Mo(s) 0.01 -4.08 0.04"}, "doubts": ["Some of these results are doubtful; see the notes after them."], "notes_on_the_results": {"doubts": ["In DFT 1 of its 5 starts didn't stay whole, and the lowest of those became Zn(C2H5)* + C2H5*, so this minimum may be a high and short-lived one, whose energy is no guide to how strongly the face binds it."]}, "run_times": ["a search for a fragment's poses with the learned potential PET-MAD (79 atoms): 769 s on 16 vCPUs (AMD EPYC).", "relaxations with a learned potential, and not DFT (79 atoms): 35 s on one shared H100.", "rev-vdW-DF2 relaxation of a slab, 6 runs (64 to 79 atoms): 29 to 616 s each on 16 vCPUs (AMD EPYC).", "rev-vdW-DF2 single point on a slab, with a search for lower electronic states, 3 runs (64 to 79 atoms): 20 to 412 s each on 16 vCPUs (AMD EPYC, Intel Xeon).", "r²SCAN+rVV10 single point on a slab, with a search for lower electronic states, 2 runs (64 to 79 atoms): 166 to 444 s each on 16 vCPUs (AMD EPYC).", "optB88-vdW single point on a slab, with a search for lower electronic states, 2 runs (64 to 79 atoms): 41 to 84 s each on 16 vCPUs (AMD EPYC).", "RPBE single point on a slab, with a search for lower electronic states, 2 runs (64 to 79 atoms): 45 to 63 s each on 16 vCPUs (AMD EPYC).", "rev-vdW-DF2 force constants of an adsorbate by finite differences in the DFT code, 3 runs (79 atoms): 608 to 710 s each on 16 vCPUs (AMD EPYC, Intel Xeon)."]}